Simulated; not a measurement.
{"formula": "Ag4TeO5", "space_group": "I4/m", "property": "quasiparticle band gap", "method": {"name": "G₀W₀ from HSE06 with the DFT code's correction for the incomplete basis, without phonons or spin–orbit coupling", "program": "The DFT code, with the basis correction from", "known_error": "In our tests on 27 compounds of Ag, G₀W₀ from HSE06 with the basis correction and the self-energy's diagonal alone missed 14 measured band gaps by 0.3 eV on average (by 11% in the median) and by 0.8 at worst, and was too wide in 13 and too narrow in 1. It lay from 0.01 eV above to 1.25 eV above the 13 measured optical gaps, which excitons can lower, and differed from them by 20% in the median. Spin–orbit coupling was included in 1 of those tests."}, "notes": ["Spin–orbit coupling on Te can narrow the gap by tenths of an eV or more where its p or d states form a band edge, above all a degenerate one.", "Coordinates of k are in the reciprocal axes of the conventional cell."], "caution": "Some of these results are doubtful; see the notes after them.", "values": {"band_gap_eV": 1.3, "gap_type": "indirect", "valence_top_at": "zone-boundary point k = (0.5, 0.5, 0.5)", "conduction_bottom_at": "Γ", "least_direct_gap_eV": 1.48, "least_direct_gap_at": "Γ", "numerical_error_eV": 0.25, "quasiparticle_weight_at_valence_top": 0.74, "quasiparticle_weight_at_conduction_bottom": 0.78, "gap_between_the_same_states_in_HSE06_eV": 0.92, "gap_between_the_same_states_with_bare_exchange_eV": 7.0, "band_gap_with_spin_orbit_eV": null}, "structure": {"cell": {"a": 8.395, "c": 3.901}, "sites": [["Ag", "8h", 0.142, 0.3822, 0], ["Te", "2a", 0, 0, 0], ["O", "2b", 0, 0, 0.5], ["O", "8h", 0.0848, 0.7866, 0]], "relaxed_in": "r²SCAN", "starting_structure": "a calculated one from the Alexandria database"}, "ground_state": {"method": "r²SCAN", "program": "dft", "energy_above_hull_meV_per_atom": 18, "band_gap_eV": 0.12, "band_gap_with_spin_orbit_eV": 0.11, "magnetic_order": "none"}, "notes_on_the_results": {"notes": ["In r²SCAN the valence-band top lies elsewhere, at the zone-boundary point k = (1, 0, 0). G₀W₀ puts the band there 0.13 eV below its own top.", "On 81 k-points, with the screening and the empty bands cut off at 100 eV, G₀W₀'s gap is an unconverged 1.02 eV between the final edge states. Extrapolating the mesh, from 45 and 81 points, changes that by −0.01 eV. The DFT code's own correction for the incomplete basis, taken from two further runs on that finer mesh, one without it and one with it and with the program's own choice of bands and screening cutoff, changes it by +0.29 eV. An edge lies between the mesh's points, where the correction is interpolated. The numerical error is about ±0.25 eV, mostly from the basis. The basis's share of that error isn't measured for this crystal, but is taken as 40% of the correction, and at least 0.25 eV.", "The compact d levels of Ag converge very slowly with the basis in GW, so where they form a band edge, the gap rests on the DFT code's correction for that basis, and may be off by a few tenths of an eV.", "The gap with spin–orbit coupling isn't given as a value. The coupling leaves r²SCAN with a least direct gap of 0.26 eV, too narrow to rule out an inversion of the bands. Adding its shifts all the same would leave 1.30 eV, which may be far out. If the bands are inverted, the shifts go to the wrong states, and that figure is too wide by about twice r²SCAN's inverted gap.", "As is usual, this G₀W₀ takes only the self-energy's diagonal, and linearises the quasiparticle equation. The weights Z are from the runs without the basis correction.", "The DFT code gives the quasiparticle levels and their correction for the basis, and our own scripts extrapolate them in k-points and interpolate them onto a denser mesh of k-points.", "The remaining notes are on the crystal's structure and ground state.", "Another structure of this formula, one from the Materials Project in space group C2/c, lies 8 meV per atom below the crystal."]}, "run_times": {"this_property": ["G₀W₀@HSE06 quasiparticle energies with their ground state, 2 runs (10 atoms, 373 bands, 100 eV screening cutoff): 20 s (45 k-points) and 31 s (81 k-points) on 16 vCPUs (AMD EPYC).", "r²SCAN single point with band energies, 2 runs (10 atoms, 160 k-points): 8 s (bands at 9 k-points) and 9 s (bands at 20 k-points) on 4 vCPUs (AMD EPYC).", "G₀W₀@HSE06 quasiparticle energies without the basis correction, with their ground state (10 atoms, 81 k-points, 373 bands, 100 eV screening cutoff): 3.7 min on 4 vCPUs (Intel Xeon).", "G₀W₀@HSE06 quasiparticle energies with the basis correction, with their ground state (10 atoms, 81 k-points, 262 bands, 100 eV screening cutoff): 3.8 min on 4 vCPUs (Intel Xeon).", "r²SCAN+SOC single point with band energies, 2 runs (10 atoms, 160 k-points): 13 s (with a search for the band edges over many further k-points) and 13 s (bands at 9 k-points) on 16 vCPUs (AMD EPYC).", "Together these used 52 vCPU-minutes."]}}